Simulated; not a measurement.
{"formula": "NaCa2IO6", "space_group": "P2_1/c", "property": "surface energy and band edges", "of": {"face": "(0 0 1)", "termination": "Ca, with O at 0.18 Å beneath it as cut"}, "method": {"name": "r²SCAN on a slab, with HSE06 for the band edges that are marked so", "program": "dft", "known_error": "In our tests on ten faces, ionisation energies were on average 0.4 eV off in HSE06 and 0.8 in r²SCAN, and up to 1.1 and 1.7 too low (MgO), and seven faces' affinities 0.3 and 0.4 eV off on average, and up to 0.9 and 1.2; the surface energy is untested."}, "notes": ["The band edges are the crystal's own, and leave out the face's states in the gap.", "The cut parts a slightly buckled plane of atoms, and a face that ends in the whole plane can have very different values.", "The cut breaks 18.8 Ca–O (2.36 to 2.66 Å) and 6.3 Na–O (2.33 Å) bonds per nm², besides 6.3 Ca–O (2.99 Å) contacts, for the two new faces together.", "The slab is bare and stoichiometric. A learned potential (PET-OMat) chose its cut and starting positions, from which r²SCAN relaxed it, with its middle held. A reconstruction may have been missed.", "The values leave out spin–orbit coupling.", "The remaining notes are on the crystal's structure and ground state.", "The gap in r²SCAN is typically 20 to 30% too narrow, by our tests."], "caution": "Some of these results are doubtful; see the notes after them.", "values": {"surface_energy_J_per_m2": 1.23, "ionisation_energy_eV": 4.82, "electron_affinity_eV": 1.11, "ionisation_energy_hse06_eV": 5.63, "electron_affinity_hse06_eV": 0.74, "gap_at_face_eV": 3.19, "filled_surface_states_above_valence_top_eV": 0.27, "empty_surface_states_below_conduction_bottom_eV": 0.25, "tensile_surface_stress_averaged_over_directions_N_per_m": 0.1, "outer_atoms_move_out_from_slab_middle_A": {"Ca": -0.35}}, "structure": {"cell": {"a": 5.517, "b": 5.797, "c": 9.566, "beta": 124.07}, "sites": [["Na", "2a", 0, 0, 0], ["Ca", "4e", 0.2246, 0.0593, 0.7436], ["I", "2d", 0.5, 0, 0.5], ["O", "4e", 0.1769, 0.1749, 0.4543], ["O", "4e", 0.2636, 0.7333, 0.4276], ["O", "4e", 0.3933, 0.0565, 0.2789]], "relaxed_in": "r²SCAN", "starting_structure": "a calculated one from the Materials Project", "slab": {"atoms": 60, "thickness_A": 23.8, "surface_cell": {"a": 5.52, "b": 5.8, "gamma": 90.0}}}, "ground_state": {"method": "r²SCAN", "program": "dft", "energy_above_hull_meV_per_atom": 0, "magnetic_order": "none"}, "notes_on_the_results": {"notes": ["The lowest of the face's empty states lies only 1.35 eV under the vacuum level, and so may reach well outside the face.", "Another cut of this face, which the learned potential puts about as low or lower, wasn't calculated to the end or failed a check."]}, "run_times": {"this_property": ["The learned potential PET-OMat, first guess at the structure, which DFT may not use (20 atoms): 8 s on 4 vCPUs (Intel Xeon).", "The learned potential PET-OMat, screening and relaxations of candidate slabs, 3 runs (at most 128 atoms): from 95 s (1 face) to 10 min (14 faces) on 16 vCPUs, summing to 14 min.", "r²SCAN relaxation in a fixed cell, 6 runs (cell with vacuum): from 15 s (60 atoms, 9 k-points, 5 steps) to 4.3 min (200 atoms, 4 k-points, 8 steps) on 16 vCPUs, summing to 7.1 min.", "r²SCAN single point, 8 runs (cell with vacuum): from 17 s (60 atoms, 12 k-points) to 3.2 min (200 atoms, 4 k-points) on 16 vCPUs, summing to 7.3 min.", "r²SCAN single point, 5 runs: from 12 s (20 atoms, 60 k-points) to 69 s (40 atoms, 9 k-points, cell with vacuum) on 4 vCPUs (Intel Xeon), summing to 3.0 min.", "r²SCAN single point with band energies, 3 runs (cell with vacuum): from 96 s (60 atoms, 16 k-points, bands at 28 k-points) to 10 min (200 atoms, 4 k-points, bands at 14 k-points) on 16 vCPUs (Intel Xeon), summing to 14 min.", "r²SCAN single point with band energies, 2 runs (20 atoms, bands at 1 k-point): 16 s (24 k-points) and 19 s (36 k-points) on 4 vCPUs (Intel Xeon).", "HSE06 single point with band energies (20 atoms, 24 k-points, bands at 3 k-points): 24 s on 16 vCPUs (Intel Xeon).", "HSE06 single point, 3 runs (cell with vacuum): from 71 s (40 atoms, 9 k-points) to 6.6 min (120 atoms, 4 k-points) on 16 vCPUs (Intel Xeon), summing to 9.0 min.", "Together these used 14 vCPU-hours.", "These runs were for 4 cuts of its faces together."]}}